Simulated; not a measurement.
{"reaction": "[Hf(C₆H₄O₂)(H₂O)₆]²⁺ ⇌ [Hf(C₆H₄O₂)(OH)(H₂O)₄]⁺ + H₂O + H⁺", "what": "Loss of a proton from Hf(IV) with 1 × catecholate, at a net charge of +2", "ligand": {"name": "catecholate", "as_a_neutral_molecule": "C₆H₆O₂", "SMILES_without_its_movable_protons,_and_with_its_donors_numbered": "[O-:1]c1ccccc1[O-:2]"}, "about": "An equilibrium in water at 25 °C and infinite dilution, of the sort that decides what wet etches, cleans and polishes dissolve and keep in solution. A complex here has one central atom, and is given in its lowest form found, with whatever number of bound waters that has. Ions and ligands are crossed to fill series, so many of these species would really precipitate, polymerise or react further, or form too slowly to be seen, and none of that is considered.", "series": ["Loss of a proton from M(IV) with 1 × catecholate, at a net charge of +2", "Loss of a proton from Hf(IV) with 1 × L, at a net charge of +2", "Loss of a proton from Hf(IV) with n × catecholate, at a net charge of +2", "Loss of a proton from Hf(IV) with 1 × catecholate, at a net charge of q"], "method": {"solvent": "There are two models of the water, both inside a continuum. The fuller one gives each solute 12 explicit outer waters, beyond any that are bound to its centre. The other has no outer waters. The continuum has no hydrogen bonds, and hydrates small or highly charged ions too weakly, so without outer waters a reaction that neutralises charge is often too favourable by many powers of ten.", "structures": "The learned potential OrbMol-v2, with a cheap continuum and corrections from DFT, searched the number of bound waters, the donors, the protons' places, the shape and the conformation. The lowest forms were then relaxed in B3LYP-D4 by PySCF, in C-PCM water with SMD's radii, with def2-SVP on H to F, def2-TZVP on heavier atoms (less the main groups' f functions), and diffuse functions on N, chalcogens and halogens. They were ranked by their free energy in ωB97M-V, the main method, less 8 kJ/mol for each bound water, which is our estimate of its gain from outer waters. The lowest was given outer waters, as were any close second and any likely form with one or two more bound waters, which may last only among outer ones. The lowest of those was then taken, by that method and the potential's vibrations, or by DFT's own where those were in doubt. It's used in every method. The model with no outer waters uses the form from which that cluster was begun, which needn't be its own lowest. Except under its clusters, a species is described below as it is with no outer waters.", "outer_waters": "The learned potential searched about 250 arrangements of the outer waters on that form, and B3LYP-D4 relaxed the whole of the likeliest cluster in which the solute keeps its protons and ligands. Its vibrations are from one-sided differences of DFT's forces, less the potential's estimate of their anharmonic error. A solute X has the chemical potential of X(H₂O)₁₂, less that of (H₂O)₁₂ at a twelfth of the liquid's concentration. One minimum so stands for the liquid's many arrangements. Bound waters may come off as it relaxes, which leaves more than 12 outer ones, and those further ones are subtracted at water's own chemical potential. The solute's conformation isn't searched again among the waters, so it may keep an inner hydrogen bond that they would really open. A free ligand, or an ion with only water's ligands, usually has the mean of two or three independent searches. Any CCSD(T) value with outer waters is ωB97M-V's, plus what CCSD(T) changes in the reaction without them, in which each proton is for this counted as H₃O⁺ less H₂O. There is none if a species has another form among the waters.", "free_energies": "All methods share the terms for nuclear motion: a rigid rotor with B3LYP-D4's unscaled harmonic vibrations, from differences of its forces, with Grimme's free-rotor entropy for modes under about 100 cm⁻¹. Small imaginary wavenumbers, which waters' nearly free turns often give, count as real. The terms include the spin's multiplicity and the symmetry number, which for a complex and its clusters is that of its donors on the nearest ideal polyhedron, halved if it's chiral and its ligand isn't. A linear complex has the whole molecule's, if that is larger. Other forms, conformers and orbital degeneracy aren't counted. Solutes are at 1 mol/L, and water is the pure liquid.", "stand_ins": "So it searched again, with a closed-shell element standing in for the centre, for the outer waters of [Hf(C₆H₄O₂)(H₂O)₆]²⁺, and for the outer waters of [Hf(C₆H₄O₂)(OH)(H₂O)₄]⁺. DFT relaxed both results with the real element, and the second was taken if it was clearly lower or a new form.", "energies": "Final energies are single points by PySCF, in the def2-TZVPD basis with density fitting, in SMD's continuum of water at 25 °C, with SMD18's radii for Br and I and at least 2 Å for each metal. Elements past Kr have def2's scalar-relativistic core potentials, and there is no other relativity, no spin–orbit coupling and no counterpoise correction. The second continuum is C-PCM, with 1.2 times the van der Waals radii (1.32 Å for H, and at least 2.4 Å for metals) and no surface tensions. The values in a vacuum are on the same structures. There most ions with two or more negative charges don't bind their last electrons, which only the basis holds in.", "water": "With outer waters, a water molecule's chemical potential is the step from (H₂O)₁₂ to (H₂O)₁₃, by the means of about 16 searches of each. Without them, it's that of one molecule in the continuum, at 55.34 mol/L.", "protons": "With outer waters, the proton's chemical potential is calculated, as the step from (H₂O)₁₂ to H⁺(H₂O)₁₂. Without them it isn't calculated: its hydration free energy is −1112.5 kJ/mol, which Tissandier and colleagues derived from measurements (as given by Kelly, Cramer and Truhlar, J. Phys. Chem. B 111, 408).", "properties": "Charges, spins and Wiberg's bond orders are of ωB97M-V's orbitals in SMD, in intrinsic atomic orbitals that are built on the free atoms' Hartree–Fock orbitals. The frontier levels are that calculation's too, where the lowest empty one is often a diffuse state, and the dipole is about the centre of mass.", "tests": "Of 464 species that were searched again with twice the starts, 13 came out over 14 kJ/mol lower with outer waters, which is 2.5 powers of ten in a constant, and 13 as much higher. The largest fall was 25 kJ/mol. Of 925 searches of outer waters on ions that had several, 1 ended over 25 kJ/mol above their middle one, or the lower of two. Such a stray is left out, but wouldn't be noticed in a complex with a ligand, which nearly always has only one. In 189 reactions with no outer waters, ωB97M-V/def2-QZVPPD was 2.9 kJ/mol from the main method on average (4.2% of their free energies' mean size). In 189 reactions with no outer waters, ωB97M-V by Psi4 was 0.9 kJ/mol from the main method on average (1.3% of their free energies' mean size).", "runs": "The runs below include those on rival forms, whose warnings needn't apply to the forms that are used."}, "results": [{"model": "with 12 outer waters", "equation": "[Hf(C₆H₄O₂)(H₂O)₆]²⁺ ⇌ [Hf(C₆H₄O₂)(OH)(H₂O)₄]⁺ + H₂O + H⁺", "known_error": "Against 183 pKa values of complexes and oxoacids that were measured, or follow from measured constants, ωB97M-V's values with 12 outer waters were 1.6 powers of ten off on average (26% of their mean size), with a mean error of −0.3. The other methods' average misses were: PBE0-D3(BJ) 2.2, r²SCAN-D4 2.6, CCSD(T) 2.1 (on 81). Between like-charged cases that differ only in the ion or the ligand, the 1548 changes were off by 55% of their measured mean size, and 90% of the 1221 of a power of ten or more had the right sign. Within one oxidation state, the 563 changes were off by 80% of their measured mean size, and 85% of the 362 of a power of ten or more had the right sign. The check of ωB97M-V, whose marks were 2 powers of ten, 50% and 85%, was missed. For the 27 with this case's charges, the mean error was −0.4, with a standard deviation of 1.6. Too few have this ion or this ligand to give an error for those.", "scatter": "Independent searches of one solute's outer waters scatter by about 6 kJ/mol, which here is a standard deviation of about 1.4 in the value.", "pKa": {"ωB97M-V": 2.3, "PBE0-D3(BJ)": -0.2, "r²SCAN-D4": 0.5}, "agreement": "The 3 methods differ in sign, and span 2.5, or 109% of ωB97M-V's value. They share the structures and the model of the water, whose errors aren't in that spread."}, {"model": "with no outer waters", "equation": "[Hf(C₆H₄O₂)(H₂O)₆]²⁺ ⇌ [Hf(C₆H₄O₂)(OH)(H₂O)₄]⁺ + H₂O + H⁺", "known_error": "Against 184 pKa values of complexes and oxoacids that were measured, or follow from measured constants, ωB97M-V's values with no outer waters were 3.7 powers of ten off on average (61% of their mean size), with a mean error of −1.6. The other methods' average misses were: PBE0-D3(BJ) 3.7, r²SCAN-D4 3.6, LC-ωPBE-D3(BJ) 3.8, CCSD(T) 4.3 (on 98). Between like-charged cases that differ only in the ion or the ligand, the 1583 changes were off by 91% of their measured mean size, and 87% of the 1256 of a power of ten or more had the right sign. Within one oxidation state, the 564 changes were off by 118% of their measured mean size, and 85% of the 363 of a power of ten or more had the right sign. The check of ωB97M-V, whose marks were 2 powers of ten, 50% and 85%, was missed. For the 27 with this case's charges, the mean error was −3.1, with a standard deviation of 2.6. Too few have this ion or this ligand to give an error for those.", "pKa": {"ωB97M-V": -4.3, "PBE0-D3(BJ)": -2.9, "r²SCAN-D4": -2.8, "LC-ωPBE-D3(BJ)": -2.6}, "agreement": "The 4 methods agree in sign, and span 1.7, or 40% of ωB97M-V's value. They share the structures and the model of the water, whose errors aren't in that spread.", "in_another_continuum": {"ωB97M-V in C-PCM": -8.5}}], "free_energy's_parts_kJ_per_mol": {"ωB97M-V energy in a vacuum": 642.6, "ωB97M-V SMD solvation": 540.2, "the protons' cited hydration": -1112.5, "B3LYP-D4 nuclear motion, with spin and symmetry": -95.1, "total with no outer waters": -24.8, "ωB97M-V change to the model with outer waters": 37.8, "total with 12 outer waters": 13.0}, "species": [{"species": "[Hf(C₆H₄O₂)(H₂O)₆]²⁺", "spin": "singlet", "coordination_number": 8, "shape": "dodecahedral", "bonds_to_the_centre": [{"donor": "phenolic O of C₆H₄O₂", "B3LYP-D4_lengths_Å": [2.058, 2.087], "ωB97M-V_bond_orders": [0.72, 0.66]}, {"donor": "H₂O", "B3LYP-D4_lengths_Å": [2.251, 2.256, 2.298, 2.307, 2.309, 2.324], "ωB97M-V_bond_orders": [0.39, 0.39, 0.35, 0.35, 0.34, 0.33]}], "ωB97M-V_charges_e": {"Hf": 1.78, "C₆H₄O₂": -1.08, "H₂O, on average": 0.22}, "most_positive_proton": {"on": "O", "ωB97M-V_charge_e": 0.448, "B3LYP-D4_bond_length_Å": 0.972}, "ωB97M-V_levels_eV": {"highest filled": -7.919, "lowest empty": 0.359}, "ωB97M-V_dipole_D": 23.93, "ωB97M-V_SMD_solvation_energy_kJ_per_mol": -982.2, "B3LYP-D4_zero_point_energy_kJ_per_mol": 621.5, "symmetry_number": 1, "searched": {"relaxations by the learned potential": 352, "constitutions ranked by DFT": 42, "forms that DFT began to relax": 11}, "other_forms": [{"form": "[Hf(C₆H₄O₂)(H₂O)₅]²⁺", "spin": "singlet", "shape": "capped trigonal prismatic", "donors": {"phenolic O of C₆H₄O₂": 2, "H₂O": 5}, "free_energy_above_it_with_no_outer_waters_kJ_per_mol": {"ωB97M-V": 1.5, "PBE0-D3(BJ)": -4.4, "r²SCAN-D4": 3.3, "LC-ωPBE-D3(BJ)": -5.0}}, {"form": "[Hf(C₆H₅O₂)(OH)(H₂O)₅]²⁺", "spin": "singlet", "shape": "dodecahedral", "donors": {"phenolic O of C₆H₅O₂": 1, "phenolic OH of C₆H₅O₂": 1, "H₂O": 5, "OH": 1}, "the_ligands'_movable_protons_are_on": {"phenolic O, bound to the centre": 1}, "free_energy_above_it_with_no_outer_waters_kJ_per_mol": {"ωB97M-V": 9.6, "PBE0-D3(BJ)": 11.8, "r²SCAN-D4": 13.7, "LC-ωPBE-D3(BJ)": 8.2}}], "B3LYP-D4_harmonic_wavenumbers_cm⁻¹": "26 45 74 96 105 134 144 146 166 170 173 185 203 208 220 229 242 252 255 256 261 273 288 300 311 317 326 340 347 352 368 396 402 426 443 466 530 566 580 582 612 616 619 630 640 644 680 762 765 833 876 880 952 994 1034 1106 1145 1219 1284 1290 1377 1481 1513 1554 1574 1576 1577 1585 1592 1631 1634 3172 3181 3188 3196 3726 3730 3737 3738 3739 3742 3805 3807 3810 3817 3819 3820", "B3LYP-D4_atoms_Å": "Hf 0.000 0.000 0.000; O 0.636 0.760 -1.803; C 0.073 0.294 -2.940; C 0.434 0.674 -4.232; C -0.242 0.102 -5.323; C -1.262 -0.834 -5.115; C -1.628 -1.217 -3.814; C -0.959 -0.650 -2.728; O -1.205 -0.923 -1.431; H 1.233 1.405 -4.379; H 0.035 0.392 -6.339; H -1.780 -1.274 -5.971; H -2.423 -1.947 -3.641; O 2.270 0.324 0.269; O 0.341 0.008 2.273; O -1.289 -1.624 1.050; O 0.287 2.209 0.603; O 1.118 -1.932 -0.284; O -1.979 1.039 0.303; H 2.646 0.686 1.088; H 2.719 0.767 -0.471; H 0.874 0.703 2.693; H 0.531 -0.817 2.750; H -1.818 -1.359 1.821; H -1.911 -2.018 0.414; H 1.188 2.568 0.538; H -0.290 2.856 0.164; H 1.949 -2.077 0.200; H 0.639 -2.777 -0.306; H -2.765 0.528 0.046; H -2.186 1.465 1.153", "forms_compared_with_outer_waters": {"about": "Each is from its own search, and as DFT left it. Their free energies are by ωB97M-V and B3LYP-D4's vibrations, since the learned potential's were in doubt here.", "forms": [{"form": "[Hf(C₆H₄O₂)(H₂O)₆]²⁺", "spin": "singlet", "shape": "dodecahedral", "donors": {"phenolic O of C₆H₄O₂": 2, "H₂O": 6}, "free_energy_kJ_per_mol": 0}, {"form": "[Hf(C₆H₅O₂)(OH)(H₂O)₅]²⁺", "spin": "singlet", "shape": "dodecahedral", "donors": {"phenolic O of C₆H₅O₂": 1, "phenolic OH of C₆H₅O₂": 1, "H₂O": 5, "OH": 1}, "the_ligands'_movable_protons_are_on": {"phenolic O, bound to the centre": 1}, "free_energy_kJ_per_mol": 10}]}, "its_clusters_with_outer_waters": [{"hydrogen_bonds_given_to_the_outer_waters": 9, "hydrogen_bonds_taken_from_them": 2, "ωB97M-V_charge_on_them_e": 0.59, "B3LYP-D4_bonds_to_the_centre_Å": {"phenolic O of C₆H₄O₂": [2.109, 2.14], "H₂O": [2.205, 2.25, 2.257, 2.272, 2.28, 2.329]}, "ωB97M-V_chemical_potential_less_that_with_no_outer_waters_kJ_per_mol": -58.1}], "the_first_cluster's_B3LYP-D4_atoms_Å": "Hf 0.000 0.000 0.000; O 0.570 0.808 -1.863; C -0.080 0.430 -2.983; C 0.212 0.881 -4.270; C -0.553 0.405 -5.349; C -1.591 -0.507 -5.134; C -1.886 -0.961 -3.837; C -1.127 -0.491 -2.764; O -1.303 -0.841 -1.474; H 1.025 1.595 -4.424; H -0.332 0.754 -6.361; H -2.182 -0.871 -5.978; H -2.696 -1.672 -3.659; O 2.319 0.186 0.096; O 0.587 -0.055 2.171; O -1.432 -1.361 1.138; O 0.529 2.142 0.541; O 0.909 -1.997 -0.223; O -1.862 1.251 0.247; H 2.636 0.362 0.996; H 2.727 0.867 -0.495; H 0.566 0.723 2.781; H 0.607 -0.893 2.705; H -1.849 -1.033 1.985; H -2.115 -1.871 0.654; H 1.315 2.391 1.100; H -0.144 2.827 0.667; H 1.672 -2.237 0.380; H 0.320 -2.798 -0.251; H -2.671 0.776 0.001; H -2.013 1.630 1.170; O -2.590 -0.457 3.357; H -2.466 0.517 3.242; H -2.076 -0.690 4.145; O -0.643 -4.203 -0.145; H -0.402 -4.962 -0.698; H -1.533 -3.903 -0.452; O 2.594 3.002 2.000; H 3.278 2.337 2.176; H 2.955 3.560 1.260; O 0.839 -2.391 3.441; H 0.976 -2.457 4.397; H 0.205 -3.119 3.194; O 2.899 2.074 -1.766; H 3.475 1.851 -2.512; H 1.994 1.729 -1.998; O 0.504 2.195 3.693; H 0.682 2.170 4.646; H 1.242 2.696 3.287; O 3.445 4.281 -0.218; H 3.210 3.565 -0.857; H 2.905 5.043 -0.477; O -2.083 2.148 2.704; H -1.188 2.312 3.078; H -2.644 2.930 2.928; O -0.757 -4.399 2.615; H -1.690 -4.283 2.851; H -0.740 -4.377 1.629; O -2.871 -2.802 -0.724; H -3.789 -2.827 -1.030; H -2.413 -2.055 -1.201; O 2.769 -2.766 1.514; H 3.506 -2.145 1.612; H 2.211 -2.638 2.318; O -3.733 4.248 3.281; H -3.483 5.081 2.851; H -3.771 4.463 4.226"}, {"species": "[Hf(C₆H₄O₂)(OH)(H₂O)₄]⁺", "spin": "singlet", "coordination_number": 7, "shape": "pentagonal bipyramidal", "opposite_each_other": ["H₂O and OH"], "bonds_to_the_centre": [{"donor": "phenolic O of C₆H₄O₂", "B3LYP-D4_lengths_Å": [2.083, 2.084], "ωB97M-V_bond_orders": [0.67, 0.66]}, {"donor": "OH", "B3LYP-D4_lengths_Å": [1.992], "ωB97M-V_bond_orders": [0.88]}, {"donor": "H₂O", "B3LYP-D4_lengths_Å": [2.274, 2.285, 2.29, 2.347], "ωB97M-V_bond_orders": [0.36, 0.35, 0.33, 0.31]}], "ωB97M-V_charges_e": {"Hf": 1.76, "C₆H₄O₂": -1.12, "H₂O, on average": 0.2, "OH": -0.45}, "most_positive_proton": {"on": "O", "ωB97M-V_charge_e": 0.447, "B3LYP-D4_bond_length_Å": 0.971}, "ωB97M-V_levels_eV": {"highest filled": -7.822, "lowest empty": 0.481}, "ωB97M-V_dipole_D": 19.95, "ωB97M-V_SMD_solvation_energy_kJ_per_mol": -411.1, "B3LYP-D4_zero_point_energy_kJ_per_mol": 515.5, "symmetry_number": 1, "searched": {"relaxations by the learned potential": 176, "constitutions ranked by DFT": 23, "forms that DFT began to relax": 9}, "other_forms": [{"form": "[Hf(C₆H₄O₂)(OH)(H₂O)₅]⁺", "spin": "singlet", "shape": "dodecahedral", "donors": {"phenolic O of C₆H₄O₂": 2, "OH": 1, "H₂O": 5}, "free_energy_above_it_with_no_outer_waters_kJ_per_mol": {"ωB97M-V": 24.9, "PBE0-D3(BJ)": 31.9, "r²SCAN-D4": 24.3, "LC-ωPBE-D3(BJ)": 31.3}}], "B3LYP-D4_harmonic_wavenumbers_cm⁻¹": "72i 32 45 77 102 111 125 139 143 161 165 174 195 206 220 224 229 247 255 260 282 291 302 325 334 344 352 389 414 466 504 521 544 558 578 581 590 601 612 642 757 764 831 873 879 945 988 1034 1104 1143 1219 1282 1286 1377 1479 1514 1529 1558 1560 1580 1631 1631 3171 3179 3186 3194 3735 3742 3742 3745 3817 3819 3823 3826 3826", "B3LYP-D4_atoms_Å": "Hf 0.000 0.000 0.000; O -1.530 1.411 0.077; C -2.644 1.106 0.775; C -3.767 1.924 0.898; C -4.862 1.476 1.659; C -4.826 0.226 2.285; C -3.696 -0.602 2.163; C -2.609 -0.160 1.409; O -1.468 -0.852 1.209; H -3.784 2.899 0.404; H -5.745 2.112 1.758; H -5.682 -0.115 2.873; H -3.658 -1.581 2.647; O 0.784 1.954 -0.860; O 0.808 -1.934 0.910; O -0.442 -0.834 -1.754; O 2.185 -0.302 -0.802; O 1.139 0.843 1.799; H -1.346 -0.951 -2.077; H 2.895 -0.427 -0.150; H 1.700 1.632 1.715; H 1.483 1.943 -1.535; H 0.123 -2.512 1.287; H 1.576 0.252 2.435; H 0.124 2.617 -1.122; H 1.434 -2.499 0.427; H 2.302 -1.004 -1.464", "forms_compared_with_outer_waters": {"about": "Each is from its own search, and as DFT left it. Their free energies are by ωB97M-V and the learned potential's vibrations, and are unsure by about 10 kJ/mol. ", "forms": [{"form": "[Hf(C₆H₄O₂)(OH)(H₂O)₄]⁺", "spin": "singlet", "shape": "pentagonal bipyramidal", "donors": {"phenolic O of C₆H₄O₂": 2, "H₂O": 4, "OH": 1}, "free_energy_kJ_per_mol": 0}, {"form": "[Hf(C₆H₄O₂)(OH)(H₂O)₅]⁺", "spin": "singlet", "shape": "dodecahedral", "donors": {"phenolic O of C₆H₄O₂": 2, "H₂O": 5, "OH": 1}, "free_energy_kJ_per_mol": 13}]}, "its_clusters_with_outer_waters": [{"hydrogen_bonds_given_to_the_outer_waters": 8, "hydrogen_bonds_taken_from_them": 6, "ωB97M-V_charge_on_them_e": 0.28, "B3LYP-D4_bonds_to_the_centre_Å": {"phenolic O of C₆H₄O₂": [2.114, 2.136], "OH": [2.052], "H₂O": [2.223, 2.24, 2.241, 2.301]}, "ωB97M-V_chemical_potential_less_that_with_no_outer_waters_kJ_per_mol": -36.4}], "the_first_cluster's_B3LYP-D4_atoms_Å": "Hf 0.000 0.000 0.000; O -1.498 1.520 -0.087; C -2.531 1.452 0.784; C -3.574 2.376 0.857; C -4.585 2.189 1.815; C -4.547 1.091 2.680; C -3.499 0.159 2.605; C -2.494 0.342 1.654; O -1.437 -0.477 1.476; H -3.589 3.229 0.175; H -5.405 2.909 1.879; H -5.337 0.954 3.424; H -3.461 -0.703 3.276; O 0.757 1.632 -1.306; O 0.818 -1.750 1.135; O -0.837 -1.196 -1.442; O 1.904 -0.676 -1.099; O 1.237 1.013 1.569; H -1.764 -1.460 -1.349; H 2.737 -0.554 -0.588; H 1.267 2.015 1.683; H 1.732 1.792 -1.421; H 0.256 -2.199 1.812; H 1.107 0.638 2.487; H 0.328 2.521 -1.277; H 1.409 -2.453 0.744; H 1.879 -1.578 -1.487; O 0.784 0.051 4.009; H 1.578 -0.262 4.470; H 0.243 -0.745 3.880; O 1.363 3.595 1.994; H 1.708 4.039 1.175; H 2.023 3.768 2.682; O -0.589 3.994 -0.960; H -1.090 4.189 -1.789; H -1.114 3.301 -0.502; O -2.599 1.649 -2.688; H -2.007 1.074 -3.225; H -2.216 1.603 -1.784; O 3.778 0.378 0.537; H 3.021 0.600 1.124; H 4.500 0.081 1.110; O 3.352 2.306 -1.366; H 3.886 2.209 -2.169; H 3.716 1.665 -0.711; O -0.826 -0.115 -3.953; H 0.024 0.329 -4.094; H -0.742 -0.545 -3.065; O 2.077 4.645 -0.400; H 1.155 4.502 -0.704; H 2.585 3.901 -0.787; O 2.226 -3.780 0.122; H 3.181 -3.630 0.051; H 1.884 -3.704 -0.797; O -1.096 -2.780 2.768; H -1.061 -2.696 3.733; H -1.435 -1.911 2.432; O 0.988 -3.046 -2.210; H 1.038 -3.166 -3.169; H 0.191 -2.483 -2.032; O -2.098 4.255 -3.245; H -1.567 4.316 -4.054; H -2.316 3.290 -3.149"}], "run_times": ["a search by a learned potential (OrbMol-v2, with a cheap continuum), with single points and forces by B3LYP-D4 in C-PCM water in PySCF, 3 runs (33 to 37 atoms): 1,177 to 1,687 s each on 8 vCPUs (AMD EPYC, Intel Xeon).", "relaxation of the likeliest forms by B3LYP-D4 in C-PCM water, in PySCF, 3 runs (33 to 34 atoms): 442 to 1,130 s each on 16 vCPUs (AMD EPYC).", "a search by a learned potential (OrbMol-v2, with a cheap continuum), with single points by B3LYP-D4 in C-PCM water in PySCF (3 atoms): 18 s on 8 vCPUs (AMD EPYC).", "relaxation of the likeliest forms by B3LYP-D4 in C-PCM water, in PySCF (3 atoms): 17 s on 4 vCPUs (AMD EPYC).", "vibrations by B3LYP-D4 in C-PCM water, in PySCF (3 atoms): 5 s on 4 vCPUs (AMD EPYC).", "def2-TZVPD single points in PySCF, in four functionals in SMD water, and in ωB97M-V also in C-PCM and a vacuum (3 atoms): 11 s on 4 vCPUs (AMD EPYC).", "def2-TZVPD single points in PySCF, in four functionals in SMD water, and in ωB97M-V also in C-PCM and a vacuum, 9 runs (27 to 34 atoms): 667 to 1,230 s each on 8 vCPUs (AMD EPYC, Intel Xeon).", "vibrations by B3LYP-D4 in C-PCM water, in PySCF, 5 runs (27 to 31 atoms): 1,062 to 1,845 s each on 16 vCPUs (AMD EPYC, Intel Xeon).", "a search of outer waters by a learned potential (OrbMol-v2, with a cheap continuum), 4 runs (63 to 67 atoms): 984 to 1,844 s each on 32 vCPUs (AMD EPYC, Intel Xeon).", "relaxation with outer waters by B3LYP-D4 in C-PCM water, in PySCF, 8 runs (63 to 67 atoms): 789 to 1,714 s each on 32 vCPUs (AMD EPYC, Intel Xeon).", "a search of outer waters by a learned potential (OrbMol-v2, with a cheap continuum), with a closed-shell stand-in for the centre, 4 runs (63 to 67 atoms): 1,728 to 2,986 s each on 32 vCPUs (AMD EPYC).", "def2-TZVPD single points in PySCF, in three functionals in SMD water, 4 runs (63 to 67 atoms): 1,208 to 2,103 s each on 32 vCPUs (AMD EPYC, Intel Xeon).", "vibrations with outer waters by B3LYP-D4 in C-PCM water, in PySCF, 12 runs (63 to 67 atoms): 2,635 to 7,202 s each on 32 vCPUs (AMD EPYC, Intel Xeon).", "a search for forms with more bound waters by a learned potential (OrbMol-v2, with a cheap continuum), with single points by B3LYP-D4 in C-PCM water in PySCF (30 atoms): 105 s on 8 vCPUs (Intel Xeon)."]}